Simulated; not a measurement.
{"formula": "AgCu2SbS4", "space_group": "I-42m", "property": "point defect", "of": {"defect": "N on S's site"}, "method": {"name": "r²SCAN supercell at one k-point, searched from several starting structures in PBEsol, corrected for its size, and set against HSE06's band edges", "program": "VASP 6.6.1, with our DFT code for the band edges and the permittivity, and pydefect 0.10.1 for the correction", "known_error": "Twenty-four acceptors' levels were 0.26 eV from measured ones on average, and mostly too deep; formation energies were 0.5 eV off for Schottky and Frenkel pairs, nearly all in halides, and a like calculation of neutral oxygen vacancies was 0.8 eV off; those tests had no host whose gap r²SCAN closes."}, "notes": ["N₂ is taken as no richer than at 1000 K and 1 bar, and all else is at 0 K.", "The values leave out spin–orbit coupling.", "The remaining notes are on the crystal's structure and ground state.", "r²SCAN puts Cu's and Ag's filled d levels too high, so such a compound's gap is typically 0.6 to 1.1 eV too narrow, and can close."], "caution": "Some of these results are doubtful; see the notes after them.", "values": {"host_band_gap_eV": 0.71, "stable_charges": [0, -1], "transition_levels": [{"charges": "0/-1", "above_valence_band_eV": 0.02, "below_conduction_band_eV": 0.69, "kind": "shallow acceptor"}], "formation_energy_with_fermi_level_at_valence_band_top_eV": {"0": 3.82, "-1": 3.84}, "formation_energy_with_fermi_level_in_mid_gap_eV": 3.48, "growth_for_these_energies": {"favours_the_defect": "most", "chemical_potentials_from_elements_at_0_K_eV": {"N": -1.03, "S": -0.01}, "in_equilibrium_with": ["the phases into which the crystal would decompose, in its place", "N₂ gas at 1000 K and 1 bar", "solid AgS₂ (structure by analogy)", "solid Ag₃SbS₃ from the Materials Project", "solid Cu₉Sb₄S₁₂ (structure by analogy)", "solid CuS from our own calculations"]}}, "structure": {"cell": {"a": 5.579, "c": 10.71}, "sites": [["Ag", "2a", 0, 0, 0], ["Cu", "4d", 0, 0.5, 0.25], ["Sb", "2b", 0, 0, 0.5], ["S", "8i", 0.2402, 0.2402, 0.3603]], "relaxed_in": "r²SCAN", "starting_structure": "a calculated one from the Alexandria database"}, "ground_state": {"method": "r²SCAN", "program": "our DFT code", "energy_above_hull_meV_per_atom": 18, "magnetic_order": "none"}, "notes_on_the_results": {"notes": ["Charges from +1 to −1 were calculated, in a supercell of 48 atoms whose images lie 10.3 Å apart. There, at one mean-value k-point, away from Γ, VASP relaxed nine defect structures with PBEsol, and then, with r²SCAN, the best at each charge that the defect held. A relaxation stops, often at its first step in the second functional, once it is predicted to gain under 4 meV more in the first or 8 meV in the second, and that gain is counted. One that runs out of steps may have up to 50 meV left. The size correction (after Kumagai and Oba) uses a static permittivity of 14.9 to 19.5 by axis, from our DFT code's perturbation theory with r²SCAN. That functional gives this crystal next to no gap, so the permittivity is a rough one, from a coarse k-mesh that avoids the points of high symmetry.", "Aligned by the mean electrostatic potential, HSE06's valence-band top lies 0.56 eV below r²SCAN's, and its conduction-band bottom 0.15 eV above r²SCAN's, whose gap is 0.00 eV with the supercell's settings. Since its bands meet or nearly do, r²SCAN's edges needn't be the same states as HSE06's, so whatever rests on them is rough. Unless it is said below, a deep level stays put while those edges move, so its depth changes by that edge's shift.", "The level (0/−1) is shallow: no deeper state of its hole was found by a search that began in PBEsol, and a hydrogen-like model with a calculated band mass of 0.44 free-electron masses binds it by roughly 0.022 eV.", "At a charge of −1, it has 2 Cu at 1.94 Å, 1 Sb at 1.99 Å and 1 Ag at 2.25 Å, where S had 2 Cu at 2.30 Å, 1 Sb at 2.41 Å and 1 Ag at 2.54 Å.", "These energies put the crystal 18 meV per atom above its competing phases of other formulas, which is within the functional's error, so it is taken as level with them, which narrows the chemical potentials' range or fixes them.", "These numbers aren't settled, and are only for information. With the Fermi level at the valence-band top, the formation energy came out at 4.68 eV at a charge of +1.", "With so narrow a gap in r²SCAN the bands are far from parabolic, so the band mass is rough, and so is a shallow level's depth. Only the nearest neighbours are listed, so longer bonds may be left out."]}, "run_times": {"this_property": ["Our DFT code, r²SCAN single point (8 atoms, 75 k-points): 9 s on 4 vCPUs (AMD EPYC).", "Our DFT code, HSE06 single point with band energies, 2 runs (8 atoms, 5×5×5 k-mesh): 37 s (bands at 2 k-points) and 1.8 min (bands at 3 k-points) on 16 vCPUs (AMD EPYC).", "Our DFT code, HSE06 single point (8 atoms, 5×5×5 k-mesh): 39 s on 16 vCPUs (AMD EPYC).", "Our DFT code, r²SCAN single point with band energies (8 atoms, 147 k-points, bands at 4 k-points): 6 s on 4 vCPUs (AMD EPYC 9R45).", "Our DFT code, r²SCAN DFPT permittivity and Born charges with their ground state (8 atoms, 75 k-points): 9.4 min on 4 vCPUs (Intel Xeon 6975P-C).", "Our DFT code, r²SCAN DFPT Γ-point phonons with their ground state (8 atoms, 75 k-points): 47 min on 4 vCPUs (Intel Xeon Platinum 8259CL).", "pydefect, finite-size charge corrections, 8 runs: 2 s each on 4 vCPUs (AMD EPYC), summing to 16 s.", "Its runs, timed or not, include those on the perfect crystal, and any on an element, but not those behind its hull of competing phases."]}}